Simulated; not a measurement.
{"material": "amorphous Hf₇₅Si₁₃Ge₁₂ oxide", "nominal_atomic_percent": {"Ge": 4.0, "Hf": 25.0, "O": 66.67, "Si": 4.33}, "how_its_cells_were_made": "The learned potential PET-MAD-S 1.6 cooled 6 melts of about 100 atoms (starting temperature 4200 to 4400 K) at 93 to 97 K/ps, with its pressure corrected to DFT's, to 45% of their starting temperature, and then to 300 K in a few ps. VASP, in r²SCAN+rVV10 without spin, then relaxed each glass's atoms and volume at 0 K. Springs kept the hot anions from pairing. So fast a quench leaves more disorder than a real glass has, and the composition may really crystallise or unmix.", "cell": "Number 6 of 6. One cell's values scatter about the glass's.", "atoms_in_the_cell": {"Ge": 4, "Hf": 25, "O": 66, "Si": 4}, "structure": {"method": "A learned potential's quench, last relaxed in r²SCAN+rVV10 by our DFT code.", "cubic_cell_side_angstrom": 10.686, "positions_angstrom": {"Ge": [[7.49, 9.07, 9.02], [1.47, 5.63, 9.71], [7.14, 1.33, 8.3], [10.42, 9.81, 9.89]], "Hf": [[7.66, 1.9, 2.38], [1.26, 3.16, 1.43], [6.06, 2.49, 4.97], [4.28, 6.07, 8.18], [0.13, 7.51, 1.44], [3.8, 5.27, 4.86], [3.67, 5.69, 1.13], [6.33, 5.54, 2.73], [5.03, 0.57, 1.38], [3.0, 8.33, 2.85], [0.94, 5.36, 3.72], [9.1, 4.94, 0.61], [3.04, 8.74, 9.71], [10.36, 10.66, 2.4], [2.86, 2.72, 6.75], [10.64, 2.01, 9.24], [7.39, 4.51, 7.91], [6.43, 7.55, 5.95], [6.02, 3.6, 0.05], [2.15, 7.92, 6.04], [9.73, 7.99, 5.08], [0.24, 4.67, 6.71], [7.88, 8.64, 1.98], [10.67, 0.32, 6.3], [2.51, 0.62, 4.13]], "O": [[7.86, 3.32, 4.01], [7.0, 7.31, 3.34], [8.84, 1.73, 8.39], [4.99, 4.28, 1.65], [8.27, 0.07, 1.98], [1.79, 1.98, 10.31], [6.33, 2.79, 8.8], [2.4, 6.77, 4.35], [1.63, 1.5, 2.49], [5.78, 6.53, 0.94], [9.22, 9.1, 8.81], [2.47, 4.32, 2.72], [0.5, 0.1, 4.28], [6.98, 3.37, 6.42], [6.37, 9.33, 5.04], [6.8, 10.66, 9.35], [6.23, 6.08, 7.58], [7.43, 0.96, 4.4], [9.32, 4.78, 7.75], [3.59, 1.84, 8.35], [3.89, 8.14, 0.95], [6.6, 0.78, 6.69], [10.61, 4.61, 2.11], [8.27, 6.92, 5.74], [5.57, 4.47, 4.34], [0.45, 0.14, 8.43], [0.95, 2.95, 7.68], [2.01, 4.27, 5.38], [4.28, 2.2, 0.28], [1.22, 9.15, 2.28], [8.83, 6.74, 1.47], [4.37, 6.9, 5.97], [2.82, 9.3, 4.73], [6.72, 1.75, 0.62], [9.69, 9.08, 0.85], [9.27, 9.1, 3.41], [10.53, 7.01, 3.44], [10.19, 4.25, 4.74], [2.98, 8.1, 7.83], [0.49, 8.99, 6.22], [5.66, 1.71, 2.91], [8.83, 9.95, 5.94], [9.71, 1.98, 5.7], [9.74, 2.06, 2.97], [10.39, 0.62, 0.19], [4.04, 4.47, 6.87], [1.9, 1.05, 6.07], [0.46, 6.52, 5.87], [7.54, 4.07, 1.66], [1.68, 5.48, 8.01], [4.73, 4.89, 9.7], [2.89, 6.65, 9.94], [10.28, 3.36, 10.68], [1.96, 6.71, 1.85], [7.63, 4.71, 9.93], [10.66, 6.18, 10.41], [3.6, 10.63, 10.28], [3.73, 10.38, 2.66], [1.09, 8.69, 10.2], [7.25, 8.14, 10.49], [6.81, 8.65, 7.51], [4.01, 2.06, 5.13], [2.2, 4.46, 0.13], [5.96, 9.38, 1.32], [4.39, 6.41, 3.05], [4.99, 8.01, 9.47]], "Si": [[7.35, 10.5, 5.53], [5.58, 8.03, 0.32], [3.27, 1.53, 9.89], [9.38, 2.87, 4.41]]}}, "density": {"method": "The volume that VASP's r²SCAN+rVV10 gave after the learned potential's quench.", "known_error": "It was 4% from the measured density (root mean square) in 45 oxide glasses and dense films.", "g_per_cm3": 8.06}, "thermal_conductivity": {"method": "Calculated by the harmonic theory of Allen and Feldman, in r²SCAN+rVV10 without spin, by our plane-wave PAW DFT code. That relaxed the cell's atoms again at its volume, to 0.003 eV/Å, and found its force constants by perturbation theory, at 500 eV and Γ. They were interpolated to 4×4×4 wavevectors, with the long-ranged forces of the Born charges. A mode's diffusivity sums its couplings to the others by the heat flux, and we gave that sum's delta function a Gaussian's standard deviation of 1.2 meV, which is four spacings of the lower half of the modes. The modes have Bose–Einstein statistics, and the structure is frozen at every temperature. Anharmonicity, the long free paths of sound waves, any electrons' heat and a film's interfaces are left out.", "known_error": "It usually reads low, and it failed its check on films. For about 55 bulk oxide glasses at room temperature, it gave a median 0.8 of the measured value, and 0.65 to 1.1 for eight in ten. About a quarter of those were measured as diffusivities, which we multiplied by our own heat capacities. For 19 oxide and nitride films the median was 0.8 too, but that range was 0.5 to 1.6, and it predicted the changes between one laboratory's films no better than assuming none. In–Zn and In–Ga–Zn oxides read 0.45 to 0.75, and no oxide of Hf or Zr could be checked. Other temperatures are nearly unchecked, and the cold values can be much lower still, as Si₃N₄'s was at 100 K.", "at_300_k_w_per_m_k": 0.756, "along_x_y_and_z_at_300_k_w_per_m_k": [0.725, 0.774, 0.769], "by_temperature_w_per_m_k": {"100 K": 0.368, "150 K": 0.511, "200 K": 0.62, "250 K": 0.699, "300 K": 0.756, "400 K": 0.829, "500 K": 0.87, "600 K": 0.894}}, "dielectric_response": {"method": "Perturbation theory in r²SCAN+rVV10 by our DFT code, on a shifted 2×2×2 mesh, with the ions' part from the harmonic modes at Γ. One soft mode can dominate that part in a cell.", "known_error": "These weren't themselves checked against measurements. In 356 oxide cells both constants were a median 2% above those of a method in VASP, whose static constant erred by about 25% against measured oxides. That one was 1.6 to 1.8 times too high for five of nine films with much La or Zr, and only 0.4 to 0.6 of the four highest measured constants, those of Nb₂O₅, SrTa₂O₆, LaLuO₃ and a bismuth borate.", "electronic_dielectric_constant": 4.0, "static_dielectric_constant": 15.7, "mean_born_charges_e": {"Ge": 3.64, "Hf": 4.96, "O": -2.32, "Si": 3.58}}, "run_times": ["r²SCAN+rVV10 relaxation, perturbation theory with a field and Allen–Feldman sums in our DFT code (99 atoms): 901 s on 16 vCPUs (AMD EPYC)."]}